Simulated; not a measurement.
{"formula": "CsBeF3", "space_group": "Pnma", "property": "lattice thermal conductivity", "of": {"temperature_K": 300}, "method": {"name": "the phonons' Boltzmann equation with three-phonon, four-phonon and isotope scattering, and wave-like tunnelling between branches, on forces from r²SCAN", "program": "The DFT code, phono3py 4.13 and FourPhonon 1.3, with our own scripts for the force constants", "known_error": "In our tests near 300 K, some in PBEsol, crystals that were too anharmonic for this method or had imaginary modes came out at 0.3 to 4 times the measured value."}, "notes": ["An element's sites are numbered in the order in which the structure lists them.", "Wavevectors q are in the reciprocal axes of the conventional cell.", "The remaining notes are on the crystal's structure and ground state.", "The gap of a halide in r²SCAN is typically 25 to 35% too narrow, by our tests."], "caution": "Some of these results are doubtful; see the notes after them.", "structure": {"cell": {"a": 4.823, "b": 6.047, "c": 12.523}, "sites": [["Cs", "4c", 0.2337, 0.25, 0.105], ["Be", "4c", 0.319, 0.25, 0.8203], ["F", "4c", 0.1409, 0.25, 0.7135], ["F", "8d", 0.2368, 0.5392, 0.382]], "relaxed_in": "r²SCAN", "starting_structure": "a calculated one from the Materials Cloud three-dimensional crystals database, as copied in the data set Massive Atomic Diversity"}, "values": {"conductivity_W_per_m_K": null}, "ground_state": {"method": "r²SCAN", "program": "dft", "energy_above_hull_meV_per_atom": 0, "magnetic_order": "none"}, "notes_on_the_results": {"notes": ["The conductivity isn't settled, since at 300 K the calculated widths of its phonons are on average 21.9% of their frequencies, counting none as over 100%, and we trust this perturbation theory only up to 8%. Without four-phonon scattering, whose calculated rates are unsure once they are so high, the mean width would be 9.9%. The fitted force constants give no imaginary phonon.", "The solution itself came to 0.72 W/(m K), as a mean over directions. That and the figures below may be far off, and count as no values. In our tests, crystals that were too anharmonic mostly came out at 0.4 to 0.9 times their measured conductivities, but CuI at 4 times. The force constants were fitted to the forces in 70 randomly displaced supercells, with Born charges found by perturbation theory with r²SCAN.", "By direction, the solution came to 1.39 W/(m K) along a, 0.43 along b and 0.34 along c.", "The heat capacity is 1.77 MJ/(m³ K). In displacements as large as classical thermal motion's, the cubic forces are 20% of the harmonic ones. The strongest bonds set that figure, which says little of a loosely held atom. Over all the modes, most of which carry little heat, the phonons' widths are on average 21.9% of their frequencies, and would be 9.9% without four-phonon scattering. Four-phonon collisions make 38% of the scattering of those that carry the heat.", "Half of the heat is carried by phonons below 331 cm⁻¹, and nine tenths below 519, in a spectrum that reaches 993 and whose widest gap runs from 732 to 796. Half is carried by free paths of over 1.2 nm, in modes that hold 7.1% of the heat capacity. Half is carried by phonons that are faster than 1.9 km/s, and half by those that live longer than 0.63 ps. These medians follow whichever modes still carry the heat, so more scattering can raise them. Those figures are of the mean over directions. In the worst one, half of the heat is carried by modes that hold 0.80% of the heat capacity, and the carriers' velocities have a median component that way of 0.94 km/s, and their lifetimes a median of 0.66 ps. In the best, those are 6.0%, 2.0 km/s and 0.63 ps.", "By frequency, in steps of 100 cm⁻¹ from zero, the shares of the heat are 29, 7, 10, 22, 18 and 9%, with 5% above 600. By branch, counted from the lowest at each wavevector, the first 6 carry 5, 4, 3, 9, 2 and 1%, and the other 54 together 76%.", "These are the 8 modes with the largest shares of the heat on this mesh of 297 wavevectors, each with its number of equivalent wavevectors, its frequency, speed and lifetime, and their joint share: branch 4 at q = (1/11, 0, 1/3), ×4, 29 cm⁻¹, 2.9 km/s, 6.2 ps, 3.3%; branch 4 at q = (1/11, 0, 0), ×2, 22 cm⁻¹, 3.4 km/s, 8.5 ps, 2.6%; branch 4 at q = (0, 1/9, 0), ×2, 21 cm⁻¹, 3.3 km/s, 5.6 ps, 1.5%; branch 1 at q = (1/11, 1/9, 0), ×4, 9 cm⁻¹, 1.5 km/s, 11 ps, 1.2%; branch 2 at q = (0, 1/9, 0), ×2, 16 cm⁻¹, 2.5 km/s, 4.1 ps, 0.6%; branch 2 at q = (1/11, 1/9, 0), ×4, 13 cm⁻¹, 1.4 km/s, 6.2 ps, 0.6%; branch 45 at q = (3/11, 1/3, 1/3), ×8, 497 cm⁻¹, 3.0 km/s, 1.2 ps, 0.5%; branch 5 at q = (1/11, 1/9, 0), ×4, 35 cm⁻¹, 3.3 km/s, 1.1 ps, 0.5%. The modes nearest Γ also stand for the longer waves that the mesh misses, so their shares, and those of the lowest frequencies, depend on the mesh. The four-phonon rates are sampled at random, so the lifetime and share of a mode that is scattered mostly that way can be far off.", "It would be 67% higher without four-phonon scattering, the same with one isotope of each element, and 2% lower by relaxation times, which treat every collision as resisting the flow. Tunnelling between modes gives 38% of it, or 0.27 W/(m K), which is left out of the shares of the heat above. Our own correction for the longest sound waves, which phono3py's mesh samples poorly, gives 3% of the conductivity. In grains of 100 nm, whose walls scatter every phonon, it is 0.71 W/(m K), or 99% as much. That includes 0.27 W/(m K) of tunnelling, which was calculated again with the walls' scattering added to the modes' widths. Of the heat in those grains, tunnelling aside, half is carried below 341 cm⁻¹ and nine tenths below 533, and the lowest three branches carry 11%. With tunnelling, the conductivity within such a grain is 1.36 W/(m K) along a, 0.43 along b and 0.34 along c. Tunnelling isn't calculated again for the mean values without four-phonon scattering and with one isotope of each element, but is held at 0.27 W/(m K).", "By the fitted force constants, the lowest optical mode at Γ is 9 cm⁻¹, moving the atoms mostly along b, with 68% of its kinetic energy on Cs and 31% on F (30% on F2); and the lowest mode of the waves that double the cell, at q = (0, 0, 1/2), is 5 cm⁻¹, moving the atoms mostly along b, with 67% of its kinetic energy on Cs and 29% on F (22% on F2). Under 40 cm⁻¹ the fit can be off by tens of cm⁻¹, and can hide a weak instability. A mode can be low because its atoms are heavy, so these shares needn't show which atom is held most loosely.", "At 300 K its phonons are strongly damped. Heat then also shifts their frequencies, which is left out, and can change the value by a third or more. The widths and the four-phonon share may be too high, and the conductivity too low, since the crystal has stiff bonds, with phonons up to 993 cm⁻¹, and where such bonds swing, as in a molecular ion, this method can overstate four-phonon scattering.", "In its harmonic spectrum, by frozen waves, a mode at Γ or on the zone's boundary is too soft, beside the calculation's noise, to be sure of its frequency or that it's real.", "The remaining notes are on the crystal's structure and ground state.", "The crystal's relaxation began in space group P2_12_12_1 with 20 atoms in the primitive cell, and ended within 0.03 Å of the higher symmetry of space group Pnma."]}, "run_times": {"this_property": ["Drawing of randomly displaced supercells: 2 s on 4 vCPUs (AMD EPYC).", "r²SCAN single point, 60 runs: from 6 s (60 atoms, 4 k-points) to 18 s (100 atoms, 6 k-points) on 16 vCPUs (AMD EPYC), summing to 9.8 min.", "r²SCAN single point, 14 runs: from 13 s (60 atoms, 3 k-points) to 23 s (80 atoms, 2 k-points) on 4 vCPUs (AMD EPYC), summing to 4.5 min.", "r²SCAN DFPT permittivity and Born charges with their ground state (20 atoms, 24 k-points, further k-points of its own for the field's response): 12 s on 16 vCPUs (AMD EPYC).", "phono3py and FourPhonon, phonon Boltzmann transport with three-phonon scattering and randomly sampled four-phonon processes, after a fit of force constants to given forces (20 atoms, 297 three-phonon q-points): 5.0 min on 16 vCPUs (AMD EPYC).", "Together these used 4.3 vCPU-hours."]}}